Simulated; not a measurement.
{"formula": "C2H3Cl3", "space_group": "Pnma", "property": "relaxed structure and formation energy", "method": {"name": "r²SCAN+rVV10", "program": "dft", "known_error": "On molecular and organic crystals with hydrogen in our tests, none with a Hubbard U, it put 14 formation energies 0.1 eV per atom below their measured enthalpies, and made volumes 5% too small, on average. Its competing phases and elements may have used any of our builds. Put on one zero, their energies agreed within 0.13 meV per atom in nine of ten, but about one magnetic run in fifty ended in another state."}, "notes": ["The hull is built from a list of measured and predicted phases of these elements, in the same method. Most of those were relaxed by a learned potential and then loosely by DFT, which in a few left the potential's cell as it was.", "The formation energy leaves out zero-point energy, which matters with so much hydrogen.", "The cohesive energy is relative to free atoms, and not to free molecules.", "An organic compound can lie far above the hull and still keep, since its bonds change only over high barriers.", "The groups are judged by their atoms' distances, and leave out bonds to metals.", "A label such as C1 counts that element's sites, in the structure's order.", "The formation energy is relative to graphite, H₂ molecules and Cl₂ molecules.", "In a crystal of molecules, the gap in r²SCAN+rVV10 was typically 35 to 45% narrower than by G₀W₀ in our tests."], "values": {"formation_energy_eV_per_atom": -0.307, "energy_above_hull_meV_per_atom": 167, "cohesive_energy_eV_per_atom": 3.6, "band_gap_eV": 4.88, "gap_is_direct": true, "least_direct_gap_eV": 4.88, "density_g_per_cm3": 1.79, "volume_Å3_per_atom": 15.46, "magnetic_order": "none", "covalent_groups_of_non_metals_per_formula_unit": {"C2H3Cl3": 1}, "dimensions_of_bonding": 0, "is_polar": false, "nearest_neighbours_Å": {"C–H": 1.09, "C–C": 1.5, "C–Cl": 1.79}, "neighbours": {"C1": "3 H at 1.09 Å and 1 C at 1.50 Å", "C2": "1 C at 1.50 Å and 3 Cl at 1.79 Å", "H1": "1 C at 1.09 Å", "H2": "1 C at 1.09 Å", "Cl1": "1 C at 1.79 Å", "Cl2": "1 C at 1.79 Å"}, "lowest_mixture_of_other_formulas": [{"formula": "HCl", "space_group": "Cmc2_1", "share_of_atoms": 0.75, "formation_energy_eV_per_atom": -0.632, "structure_is_from": "the Materials Project"}, {"formula": "C", "share_of_atoms": 0.25}], "energy_above_that_mixture_meV_per_atom": 167}, "measured": ["Measured at 220 K: a = 11.552 Å, b = 8.007 Å and c = 5.873 Å (Bujak et al., CrystEngComm, 2010; COD 7205400). The relaxed volume is 8.9% smaller. In the measured cell, the relaxed fractional coordinates put every atom but H within 0.13 Å of its measured place, and every H within 0.25 Å. A measured place of H is often rough, above all where it was found with X-rays, which hardly see H and put it too near the atom that it is bonded to.", "Measured: volume 16.98 Å³/atom (220 K, diffraction)."], "structure": {"cell": {"a": 11.261, "b": 7.701, "c": 5.705}, "sites": [["C", "4c", 0.0479, 0.25, 0.2228], ["C", "4c", 0.4163, 0.25, 0.3198], ["H", "4c", 0.0645, 0.25, 0.4111], ["H", "8d", 0.0871, 0.1344, 0.1446], ["Cl", "4c", 0.3851, 0.25, 0.6277], ["Cl", "8d", 0.1513, 0.5616, 0.6933]], "relaxed_in": "r²SCAN+rVV10", "before_relaxation": {"source": "a measured one from the Crystallography Open Database", "space_group": "Pnma", "cell": {"a": 11.552, "b": 8.007, "c": 5.873}, "sites": [["C", "4c", 0.0401, 0.25, 0.2298], ["C", "4c", 0.4127, 0.25, 0.3119], ["H", "4c", 0.056, 0.25, 0.391], ["H", "8d", 0.072, 0.152, 0.162], ["Cl", "4c", 0.3817, 0.25, 0.6076], ["Cl", "8d", 0.1538, 0.5712, 0.6914]]}}, "notes_on_the_results": {"notes": ["DFT reaches this structure both by itself and after a learned potential has taken the relaxation's first steps. No distortion of lower symmetry was looked for, except any that an order of spins or orbitals brings, so the crystal may be unstable against one.", "Its volume ends 9% smaller than in the measured structure from which it began. The calculation leaves out thermal and zero-point expansion.", "The strongest bonds, judged by their lengths, form separate C₂H₃Cl₃ groups, and the shortest contact between those is H–Cl at 2.98 Å. Between atoms other than H it is Cl–Cl at 3.56 Å.", "Another structure of this formula, a measured one (COD 7103362) in space group P2_1/c, made of separate C₂H₃Cl₃ molecules whose atoms are bonded differently, lies 22 meV per atom below the crystal. That structure has a formation energy of −0.329 eV per atom and 14.9 Å³ per atom, and is listed with 32 atoms in its primitive cell. On its own mesh of k-points, that structure's gap is 5.5 eV in r²SCAN+rVV10.", "The relaxed crystal is itself among the listed phases, and the Materials Project or the COD lists a sample in its space group.", "No moments survive from a start with parallel spins.", "The band gap is direct, at a point near k = (0, 0, 0.38). Here k is in the reciprocal axes of the conventional cell."]}, "run_times": {"relaxation_and_ground_state": ["The learned potential PET-MAD, first guess at the structure, which DFT may not use (32 atoms): 14 s on 4 vCPUs (AMD EPYC).", "r²SCAN+rVV10 single point, 2 runs (32 atoms, 16 k-points, spin-polarised): 7 s each on 16 vCPUs (AMD EPYC).", "r²SCAN+rVV10 relaxation, 4 runs (32 atoms): from 8 s (12 k-points, 6 steps) to 17 s (16 k-points, 9 steps) on 16 vCPUs, summing to 46 s.", "r²SCAN+rVV10 single point with band energies, 2 runs (32 atoms, 16 k-points): 12 s (bands at 22 k-points) and 19 s (bands at 59 k-points) on 16 vCPUs (Intel Xeon).", "Together these used 25 vCPU-minutes."]}}